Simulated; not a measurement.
{"formula": "C12H9I2N3Pb", "space_group": "Cc", "property": "spin–orbit splittings at the band edges", "method": {"name": "r²SCAN with spin–orbit coupling", "program": "dft", "known_error": "In our tests on 11 semiconductors with no atom heavier than tellurium, r²SCAN's split-off energies were typically 5% under the measured ones (in Carrier and Wei, arXiv:cond-mat/0403409), while its gaps are usually too narrow, and its spin splittings have had only one test against measurement (Sakano et al., arXiv:1205.3005)."}, "notes": ["The bands, and so the gap, were made self-consistent with spin–orbit coupling, with no atom moved.", "Coordinates of k are in the reciprocal axes of the conventional cell."], "caution": "The crystal's structure or ground state is in some doubt; see the notes after the results.", "structure": {"cell": {"a": 9.89, "b": 19.403, "c": 8.159, "beta": 115.74}, "sites": [["Pb", "4a", 0.0049, 0.0427, 0.0054], ["C", "4a", 0.0188, 0.3407, 0.0823], ["C", "4a", 0.0345, 0.7869, 0.5939], ["C", "4a", 0.057, 0.277, 0.1857], ["C", "4a", 0.1179, 0.2752, 0.3765], ["C", "4a", 0.1369, 0.1529, 0.3661], ["C", "4a", 0.1574, 0.2132, 0.4671], ["C", "4a", 0.339, 0.2935, 0.0269], ["C", "4a", 0.365, 0.353, 0.1338], ["C", "4a", 0.3749, 0.2303, 0.1101], ["C", "4a", 0.4371, 0.2258, 0.302], ["C", "4a", 0.4656, 0.289, 0.3989], ["C", "4a", 0.4669, 0.1624, 0.3953], ["N", "4a", 0.0326, 0.4014, 0.1683], ["N", "4a", 0.0765, 0.1529, 0.1861], ["N", "4a", 0.4277, 0.3506, 0.3138], ["H", "4a", 0.0097, 0.4456, 0.0964], ["H", "4a", 0.0824, 0.4064, 0.3048], ["H", "4a", 0.1355, 0.3224, 0.4546], ["H", "4a", 0.171, 0.1033, 0.4335], ["H", "4a", 0.2046, 0.2101, 0.6141], ["H", "4a", 0.2898, 0.2991, 0.8803], ["H", "4a", 0.3328, 0.4034, 0.0711], ["H", "4a", 0.3541, 0.1831, 0.0313], ["H", "4a", 0.4425, 0.115, 0.3171], ["I", "4a", 0.2585, 0.0444, 0.862], ["I", "4a", 0.2531, 0.4469, 0.6624]], "relaxed_in": "r²SCAN+rVV10", "starting_structure": "a measured one from the Crystallography Open Database"}, "values": {"r²SCAN_gap_without_the_coupling_eV": 1.76, "r²SCAN_gap_with_the_coupling_eV": 1.74, "valence_top_at": "near k = (0, 0.92, 0)", "conduction_bottom_at": "near k = (0.08, 0.08, 0.42)", "valence_spin_splitting_meV": 7, "valence_spin_splitting_coefficient_α_eV_Å": 0.13, "conduction_spin_splitting_meV": 3}, "ground_state": {"method": "r²SCAN+rVV10", "program": "dft", "energy_above_hull_meV_per_atom": 147, "magnetic_order": "none"}, "notes_on_the_results": {"notes": ["Without the coupling, neither edge is a threefold level that lies clear of the other bands, so no split-off energy is given.", "Spins at the valence edge: the band's two branches lie 6.8 meV apart. The edge lies 0.027 Å⁻¹ from the zone-boundary point k = (0, 1, 0), where time reversal makes them meet, and 2.1 meV higher than the band there. Near that point they part by 2αk, with a linear coefficient α of 0.13 eV Å along [0 1 0] and next to nothing across it. The spins keep mostly to one axis, roughly along [2 0 3]. Their component along it makes up 94% of their squared length, with each direction of k weighted by its splitting squared. Rashba's pattern makes up 69% of the spins' squared length, with the same weights.", "Spins at the conduction edge: the band's two branches lie 2.9 meV apart. The edge lies 0.075 Å⁻¹ from the zone-boundary point k = (0, 0, 0.5), where time reversal makes them meet, and 14 meV lower than the band there. That is more than the splitting, so the edge has been moved by something else, and no linear coefficient describes it.", "The remaining notes are on the crystal's structure and ground state.", "Spin–orbit coupling narrows the gap in r²SCAN+rVV10 little, if at all. In our tests on such compounds of Pb, Bi or Po, that gap was typically 20 to 30% narrower than HSE06's, which may itself be too wide."]}, "run_times": {"this_property": ["r²SCAN single point, 2 runs (54 atoms): 11 s (16 k-points) and 32 s (63 k-points) on 16 vCPUs (AMD EPYC).", "r²SCAN single point with band energies, 3 runs (54 atoms, 16 k-points): from 27 s (bands at 39 k-points) to 52 s (bands at 62 k-points) on 16 vCPUs (AMD EPYC), summing to 1.8 min.", "r²SCAN+SOC single point with band energies (54 atoms, 16 k-points, with a search for the band edges over many further k-points): 3.4 min on 16 vCPUs (AMD EPYC).", "Together these used 94 vCPU-minutes."]}}